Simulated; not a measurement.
{"formula": "BaBiAlO4", "space_group": "P2_1/m", "property": "effective masses", "method": {"name": "r²SCAN without spin–orbit coupling or phonons, as the bare bands' conductivity masses, averaged over each edge's carriers at 300 K", "program": "The DFT code and BoltzTraP2 26.3.1", "known_error": "We have no test on bands as narrow as its holes', whose masses depend strongly on the functional, and whose real carriers often hop as small polarons, while in our tests the electrons' masses of 12 semiconductors were 8% off HSE06's."}, "notes": ["A carrier's mass is the harmonic mean over directions.", "The distance to the next band is the least at one k-point, among the states within 0.1 eV of the edge.", "Spin–orbit coupling on its heavy atoms can change the masses markedly.", "Coordinates of k are in the reciprocal axes of the conventional cell.", "The remaining notes are on the crystal's structure and ground state.", "With spin–orbit coupling a gap in r²SCAN is usually too narrow, so it needn't be nearer the real one than the gap without."], "values": {"electron_mass_mₑ": 0.91, "electron_masses_by_direction_mₑ": {"along a": 0.5, "along b": 0.83, "normal to the ab plane": 9.5}, "electron_density_of_states_mass_mₑ": 2.3, "effective_density_of_conduction_states_at_300_K_per_cm3": 8.6e+19, "conduction_bottom_at": "near k = (0.5, 0.36, −0.48)", "distance_to_the_next_conduction_band_eV": 0.05, "hole_mass_mₑ": 9.7, "hole_masses_by_direction_mₑ": {"along b": 6.8, "at 14° from a": 8.0, "at 14° from the normal to the ab plane": 27}, "hole_density_of_states_mass_mₑ": 16, "effective_density_of_valence_states_at_300_K_per_cm3": 1.6e+21, "valence_top_at": "near k = (0.51, 0.28, −0.04)", "distance_to_the_next_valence_band_eV": 0.0}, "structure": {"cell": {"a": 6.284, "b": 5.793, "c": 7.434, "beta": 114.85}, "sites": [["Ba", "2e", 0.2033, 0.25, 0.4664], ["Bi", "2e", 0.3012, 0.25, 0.0318], ["Al", "2e", 0.7785, 0.25, 0.799], ["O", "2e", 0.952, 0.25, 0.6673], ["O", "2e", 0.9771, 0.25, 0.0538], ["O", "4f", 0.4129, 0.5097, 0.2548]], "relaxed_in": "r²SCAN", "starting_structure": "a calculated one from the Alexandria database"}, "ground_state": {"method": "r²SCAN", "program": "dft", "energy_above_hull_meV_per_atom": 86, "magnetic_order": "none"}, "notes_on_the_results": {"notes": ["The remaining notes are on the crystal's structure and ground state.", "Without spin–orbit coupling, a wide gap in r²SCAN of an oxide of Bi is typically within about 10% of the measured edge of absorption."]}, "run_times": {"this_property": ["r²SCAN single point with band energies, 5 runs (14 atoms, 36 k-points): from 8 s (bands at 70 k-points) to 23 s (bands at 320 k-points) on 16 vCPUs (AMD EPYC), summing to 71 s.", "r²SCAN single point with band energies, 2 runs (14 atoms, 36 k-points): 9 s (bands at 2 k-points) and 14 s (bands at 47 k-points) on 4 vCPUs (AMD EPYC).", "BoltzTraP2, band interpolation and Boltzmann transport (14 atoms, 5 bands, 612 irreducible k-points): 32 s on 4 vCPUs (AMD EPYC).", "Together these used 23 vCPU-minutes."]}}